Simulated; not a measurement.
{"formula": "ScMg2Rh2", "space_group": "Cmmm", "property": "plasma frequency and Fermi velocity", "method": {"name": "r²SCAN", "program": "The DFT code and BoltzTraP2 26.3.1", "known_error": "In our tests on 28 metals, its plasma frequencies missed the measured ones by 13% in the median and were mostly too high, most of all in the magnets Fe and FeSn, at 1.7 and 2.6 times the measured."}, "notes": ["BoltzTraP2 interpolated the bands from 396 irreducible k-points. The sums over the Fermi surface are at 300 K, without spin–orbit coupling. The plasma frequency is Drude's, unscreened. All electrons are taken to have one mean free path λ, which isn't calculated. Correlations that make electrons heavier are left out."], "values": {"plasma_frequency_eV": 4.75, "rms_fermi_velocity_1e5_m_per_s": 7.05, "resistivity_times_mean_free_path_1e-16_ohm_m2": 16.7, "lowest_plasma_frequency_eV": 4.04, "highest_plasma_frequency_eV": 5.79, "resistivity_times_mean_free_path_along_best_axis_1e-16_ohm_m2": 12.2, "resistivity_times_mean_free_path_along_worst_axis_1e-16_ohm_m2": 20.7}, "structure": {"cell": {"a": 3.164, "b": 18.113, "c": 3.129}, "sites": [["Sc", "2a", 0, 0, 0], ["Mg", "4i", 0, 0.1718, 0], ["Rh", "4j", 0, 0.4113, 0.5]], "relaxed_in": "r²SCAN", "starting_structure": "a calculated one from the Alexandria database"}, "ground_state": {"method": "r²SCAN", "program": "dft", "energy_above_hull_meV_per_atom": 72, "magnetic_order": "none"}, "notes_on_the_results": {"notes": ["The plasma frequency is 5.79 eV along b, 4.23 along c and 4.04 along a, with a root mean square of 4.75. On their own k-mesh, these sums have 0.31 states per eV and atom at the Fermi level.", "The resistivity times λ is 12.2 × 10⁻¹⁶ Ω m² along b, 19.9 along a and 20.7 along c, with a harmonic mean of 16.7."]}, "run_times": {"this_property": ["r²SCAN single point with band energies, 3 runs (5 atoms, 560 k-points): from 14 s (bands at 320 k-points) to 16 s (bands at 396 k-points) on 4 vCPUs (AMD EPYC), summing to 45 s.", "BoltzTraP2, band interpolation and Boltzmann transport, 2 runs (5 atoms, 6 bands): 11 s (396 irreducible k-points) and 16 s (160 irreducible k-points) on 4 vCPUs (AMD EPYC).", "Together these used 4.8 vCPU-minutes."]}}